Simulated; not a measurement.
{"formula": "Cs2SnP2Se6", "space_group": "P2_1/c", "property": "the band gap as a Kohn–Sham gap plus an explicit derivative discontinuity", "method": {"name": "the GLLB-SC potential, starting from the crystal as relaxed in r²SCAN+rVV10", "program": "GPAW 26.7.0", "run_in": "GLLB-SC", "in_general": "Kuisma and colleagues' potential (2010) models exact exchange, and jumps when an electron is added. It runs self-consistently on the ground state's structure, in any antiferromagnetic order, without spin–orbit coupling. Against measured gaps (Tran and Blaha's list, 2017), at measured cells, ours err by 0.35 eV without bias for 29 common s–p semiconductors. They average 0.8 eV too high for 19 wide-gap insulators, and 0.9 too low for four copper(I) compounds. GPAW gives the levels and the discontinuity, and our own scripts find the band edges. Any check in JDFTx uses pseudopotentials from an atomic solver of our own, since it can't read GPAW's files."}, "structure": {"cell": {"a": 10.08, "b": 12.77, "c": 11.274, "beta": 94.26}, "sites": [["Cs", "4e", 0.1093, 0.1628, 0.1012], ["Cs", "4e", 0.3426, 0.6549, 0.8418], ["Sn", "4e", 0.2871, 0.0254, 0.7242], ["P", "4e", 0.0165, 0.0408, 0.4125], ["P", "4e", 0.4684, 0.5797, 0.4648], ["Se", "4e", -0.0038, 0.582, 0.7743], ["Se", "4e", 0.1532, 0.65, 0.1138], ["Se", "4e", 0.2073, 0.1163, 0.4279], ["Se", "4e", 0.2484, 0.564, 0.4421], ["Se", "4e", 0.4621, 0.1976, 0.91], ["Se", "4e", 0.4559, 0.0946, 0.2106]], "relaxed_in": "r²SCAN+rVV10", "starting_structure": "a measured one from the Crystallography Open Database"}, "values": {"band_gap_in_GLLB-SC_in_eV": 3.13, "excess_of_the_least_direct_gap_over_the_band_gap_in_GLLB-SC_in_eV": 0}, "notes_on_the_results": {"notes": ["Band gap in GLLB-SC, by GPAW, on the structure that r²SCAN+rVV10 gave: 3.13 eV, direct, at Γ.", "The Kohn–Sham levels lie 2.21 eV apart, and the derivative discontinuity raises the empty ones by 0.92 eV.", "Band gap in r²SCAN+rVV10 itself, by our DFT code in the ground state: 2.21 eV, direct, at Γ."]}, "run_times": {"this_calculation": ["GPAW, GLLB-SC ground state and band-edge search (44 atoms, 8 k-points): 3.0 h on 16 vCPUs (AMD EPYC)."]}}